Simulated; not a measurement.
{"material": "amorphous Hf₆₀Al₁₅Zr₁₃Y₁₂ oxide", "family": "amorphous high-κ oxides", "design": {"base": "Hf", "second": "Zr", "second_percent": 13, "third": "Y", "third_percent": 12, "fourth": "Al", "fourth_percent": 15, "nitrogen": 0}, "nominal_atomic_percent": {"Al": 5.24, "Hf": 20.94, "O": 65.1, "Y": 4.19, "Zr": 4.54}, "method": "One cell of this glass, which learned potentials quenched from the melt and DFT then relaxed. One cell's values scatter about the glass's. Springs kept the hot anions from pairing. So fast a quench leaves more disorder than a real glass has, and the composition may really crystallise or unmix. VASP then calculated the cells in r²SCAN+rVV10 at one k-point, without spin. A cell counts as relaxed if no force is over 0.15 eV/Å. A learned potential proposes how the ions follow a strain or a field, and directions in which it slides are pinned. That can leave one cell's modulus a fifth too high. The moduli are Voigt's averages, an upper bound. Neighbours are counted within 1.32 times the cation's usual distance to its three nearest anions, and their means are over the cations. The mean bond length averages each kind of bond's median. The formation energy is from the elements' crystals and molecules, whose runs had their own cutoff and k-meshes, with no correction. The electrons' responses are plain r²SCAN's. The spectrum is of independent electrons on a finer mesh, with the empty bands raised by HSE06's shift. Tauc's line is fitted where α is 30,000 to 200,000 per cm, and no gap is given where it ends well below the cells' lowest transitions. The index is at 633 nm, from ε∞ in a finite field, with that spectrum's dispersion.", "check_against_measurements": {"summary": "Against measurements on dense films and bulk glasses of oxides and oxynitrides, this method's mean error, and its root-mean-square error in a change, were: density 1% low and 5% (45 cases); Young's modulus 18% low and 21% (29 cases); index 1% high and 3% (34 cases); dielectric constant κ 3% low and 37% (76 cases); Tauc gap 13% low and 23% (31 cases, and 1 with no value). Over amorphous materials of all sorts, they were 1% high and 2% for 50 bond lengths, and 1% high and 13% for 53 coordination numbers. No formation energy or thermal conductivity was compared.", "properties": {"density": {"bar": "met", "least_change_taken_as_resolved": "12%"}, "Young's modulus": {"bar": "missed, with an error in a change of 21% (23% among films), against a bar of 11% and 64% for predicting no change", "least_change_taken_as_resolved": "26%"}, "refractive index": {"bar": "missed, with an error in a change of 4.1% among films, against a bar of 3.5% and 19% for predicting no change", "least_change_taken_as_resolved": "7%"}, "dielectric constant κ": {"bar": "missed, with an error in a change of 37% (45% among films), against a bar of 15% and 90% for predicting no change", "least_change_taken_as_resolved": "57%"}, "Tauc gap": {"bar": "missed, with an error in a change of 23%, against a bar of 9% and 39% for predicting no change", "least_change_taken_as_resolved": "26%"}, "mean bond length": {"bar": "missed, with an error in a change of 2.7% among films, against a bar of 2% and 22% for predicting no change", "least_change_taken_as_resolved": "4%"}, "mean coordination number": {"bar": "missed, with an error in a change of 13% (15% among films), against a bar of 10% and 69% for predicting no change", "least_change_taken_as_resolved": "17%"}}}, "atoms_in_the_cell": {"Al": 6, "Hf": 21, "O": 67, "Y": 4, "Zr": 5}, "density_g_per_cm3": 7.667, "youngs_modulus_gpa": 126.708, "mean_coordination": 6.139, "mean_bond_length_angstrom": 2.106, "formation_energy_ev_per_atom": -3.644, "static_dielectric_constant": 18.252, "refractive_index": 2.054, "tauc_gap_ev": 5.151, "bulk_modulus_gpa": 127.024, "shear_modulus_gpa": 47.501, "electronic_dielectric_constant": 4.097, "hse06_gap_between_levels_at_gamma_ev": 5.114, "failures": [], "structure_from_the_learned_potential": {"cubic_cell_side_angstrom": 10.807, "positions_angstrom": {"Al": [[10.308, 8.948, 3.151], [2.205, 9.771, 2.143], [0.081, 1.682, 5.384], [2.464, 1.367, 4.01], [7.0, 5.087, 8.276], [1.44, 8.106, 10.566]], "Hf": [[2.363, 5.155, 1.469], [6.223, 2.335, 8.085], [9.31, 2.36, 8.34], [5.005, 1.144, 2.366], [8.311, 2.374, 0.579], [7.574, 0.836, 4.89], [1.528, 2.283, 0.226], [4.089, 9.088, 4.864], [7.546, 4.266, 3.172], [4.464, 6.359, 6.523], [9.58, 9.264, 6.097], [10.639, 3.427, 2.902], [5.107, 6.601, 2.512], [9.423, 5.381, 6.226], [10.072, 10.623, 0.511], [6.856, 9.439, 1.646], [0.741, 10.564, 8.565], [5.069, 7.196, 9.957], [4.957, 3.869, 4.865], [3.666, 0.996, 6.612], [8.853, 7.532, 9.309]], "O": [[10.369, 3.438, 5.146], [3.129, 6.404, 2.865], [5.425, 4.41, 2.701], [9.494, 3.428, 10.043], [5.162, 10.482, 1.007], [7.824, 3.588, 7.604], [3.275, 3.294, 0.884], [8.188, 0.203, 1.006], [10.689, 8.957, 10.278], [1.282, 4.907, 3.287], [2.592, 8.72, 3.479], [2.0, 2.057, 5.781], [0.061, 7.364, 2.519], [6.692, 2.761, 4.481], [5.055, 0.722, 8.398], [4.779, 2.672, 6.585], [2.869, 10.735, 5.011], [2.178, 8.731, 9.054], [1.324, 3.057, 9.322], [2.827, 7.655, 5.814], [2.952, 0.565, 2.38], [9.534, 6.084, 10.711], [1.592, 0.34, 10.525], [8.19, 8.348, 0.362], [9.106, 7.378, 5.725], [9.553, 0.48, 4.948], [2.68, 8.885, 0.727], [6.505, 0.182, 3.224], [6.026, 2.131, 1.039], [4.34, 5.752, 0.616], [7.408, 4.21, 0.95], [5.143, 10.631, 5.827], [9.943, 0.651, 9.484], [2.559, 0.376, 8.104], [8.429, 6.074, 7.846], [5.784, 3.963, 9.323], [8.678, 2.629, 2.714], [5.639, 7.899, 0.993], [0.423, 9.118, 7.256], [7.578, 1.813, 9.538], [0.408, 10.027, 2.122], [0.202, 8.771, 4.698], [3.338, 4.837, 5.684], [6.785, 6.45, 9.497], [5.493, 8.507, 3.446], [9.421, 5.061, 2.724], [7.629, 9.645, 5.466], [5.487, 8.1, 6.234], [3.857, 6.817, 8.364], [7.219, 6.403, 2.636], [7.933, 5.182, 4.946], [1.547, 6.355, 0.071], [10.709, 6.89, 8.65], [1.805, 5.399, 8.268], [7.458, 1.104, 6.905], [10.458, 1.781, 1.081], [10.676, 1.22, 7.16], [10.34, 4.136, 7.71], [8.53, 9.043, 7.992], [5.87, 5.099, 6.913], [0.631, 6.069, 5.854], [0.798, 1.761, 3.638], [8.569, 8.712, 2.905], [0.698, 4.042, 0.993], [5.34, 9.0, 9.25], [5.309, 6.046, 4.55], [3.98, 2.34, 3.872]], "Y": [[1.516, 4.036, 6.614], [7.172, 7.452, 4.74], [3.763, 10.303, 9.947], [6.452, 9.822, 7.483]], "Zr": [[1.47, 6.944, 4.117], [0.204, 4.953, 9.612], [9.035, 6.775, 1.688], [5.43, 3.961, 0.502], [1.644, 7.304, 7.648]]}}, "structure_relaxed_by_dft": {"cubic_cell_side_angstrom": 10.786, "positions_angstrom": {"Al": [[10.295, 8.927, 3.155], [2.209, 9.747, 2.133], [0.075, 1.67, 5.364], [2.454, 1.373, 3.991], [6.995, 5.1, 8.264], [1.444, 8.088, 10.547]], "Hf": [[2.36, 5.139, 1.471], [6.205, 2.367, 8.05], [9.281, 2.33, 8.315], [4.988, 1.155, 2.379], [8.278, 2.363, 0.57], [7.555, 0.831, 4.877], [1.518, 2.256, 0.236], [4.104, 9.072, 4.848], [7.522, 4.257, 3.16], [4.454, 6.36, 6.519], [9.574, 9.247, 6.081], [10.608, 3.414, 2.895], [5.097, 6.609, 2.504], [9.41, 5.353, 6.214], [10.022, 10.578, 0.51], [6.835, 9.441, 1.653], [0.74, 10.529, 8.555], [5.051, 7.189, 9.942], [4.938, 3.893, 4.846], [3.671, 1.0, 6.59], [8.846, 7.524, 9.299]], "O": [[10.332, 3.425, 5.131], [3.127, 6.375, 2.874], [5.403, 4.42, 2.693], [9.477, 3.403, 10.026], [5.145, 10.479, 1.015], [7.819, 3.603, 7.59], [3.274, 3.275, 0.873], [8.144, 0.222, 1.005], [10.672, 8.93, 10.238], [1.274, 4.887, 3.278], [2.613, 8.698, 3.465], [1.985, 2.03, 5.761], [0.064, 7.336, 2.534], [6.649, 2.745, 4.456], [5.042, 0.751, 8.373], [4.76, 2.686, 6.564], [2.904, 10.723, 4.964], [2.171, 8.714, 9.033], [1.323, 3.014, 9.297], [2.828, 7.644, 5.802], [2.931, 0.575, 2.355], [9.507, 6.07, 10.697], [1.573, 0.321, 10.491], [8.203, 8.369, 0.37], [9.106, 7.353, 5.712], [9.537, 0.469, 4.915], [2.694, 8.862, 0.718], [6.491, 0.184, 3.22], [6.018, 2.136, 1.051], [4.324, 5.754, 0.619], [7.387, 4.208, 0.951], [5.167, 10.633, 5.803], [9.909, 0.636, 9.469], [2.56, 0.342, 8.063], [8.425, 6.073, 7.831], [5.786, 3.982, 9.305], [8.651, 2.614, 2.711], [5.637, 7.894, 0.982], [0.418, 9.076, 7.25], [7.549, 1.807, 9.51], [0.413, 9.98, 2.099], [0.221, 8.752, 4.696], [3.321, 4.834, 5.697], [6.781, 6.468, 9.48], [5.504, 8.501, 3.437], [9.4, 5.046, 2.714], [7.618, 9.629, 5.465], [5.479, 8.101, 6.231], [3.84, 6.812, 8.355], [7.196, 6.393, 2.635], [7.903, 5.162, 4.935], [1.539, 6.345, 0.088], [10.693, 6.861, 8.646], [1.815, 5.37, 8.286], [7.476, 1.137, 6.898], [10.425, 1.754, 1.075], [10.649, 1.195, 7.134], [10.319, 4.117, 7.701], [8.523, 9.026, 7.973], [5.868, 5.1, 6.899], [0.642, 6.039, 5.863], [0.786, 1.747, 3.618], [8.557, 8.705, 2.913], [0.698, 4.021, 0.986], [5.329, 8.992, 9.228], [5.282, 6.054, 4.544], [3.949, 2.364, 3.854]], "Y": [[1.521, 3.998, 6.649], [7.163, 7.434, 4.747], [3.762, 10.303, 9.916], [6.457, 9.824, 7.488]], "Zr": [[1.481, 6.916, 4.118], [0.195, 4.926, 9.61], [9.014, 6.766, 1.695], [5.403, 3.956, 0.502], [1.634, 7.277, 7.634]]}}, "run_times": ["melt and quench on the learned potential PET-MAD-S 1.6 (with VASP's single points, to correct its pressure), 6 runs (98 to 103 atoms): 4,875 to 6,745 s each on 4 vCPUs (AMD EPYC).", "r²SCAN+rVV10 relaxation in VASP, 6 runs (98 to 103 atoms): 291 to 931 s each on 16 vCPUs (AMD EPYC).", "r²SCAN response to a field in VASP, 4 runs (98 to 103 atoms): 769 to 2,167 s each on 16 vCPUs (AMD EPYC, Intel Xeon).", "r²SCAN+rVV10 force constants in VASP, 4 runs (98 to 103 atoms): 452 to 632 s each on 16 vCPUs (AMD EPYC).", "r²SCAN+rVV10 elastic constants in VASP, 6 runs (98 to 103 atoms): 741 to 1,212 s each on 16 vCPUs (AMD EPYC, Intel Xeon).", "HSE06 levels in VASP, 4 runs (98 to 103 atoms): 154 to 320 s each on 16 vCPUs (AMD EPYC, Intel Xeon).", "r²SCAN optical spectrum in VASP, 4 runs (98 to 103 atoms): 518 to 823 s each on 16 vCPUs (AMD EPYC, Intel Xeon)."]}